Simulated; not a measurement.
{"formula": "K2TcCl6", "space_group": "Fm-3m", "property": "magnetic ordering temperature, exchange couplings and magnons", "method": {"name": "r²SCAN+rVV10 fit to collinear orders' energies, with a classical Monte Carlo", "program": "The DFT code and UppASD 6.0.2", "known_error": "On insulators in our tests, it came within a quarter of the measured ordering temperature for 8 of 17, and was mostly too high."}, "notes": ["The couplings are from the energies of collinear orders, with the relaxed crystal held. 8 runs were made, in cells of up to 36 atoms. The k-meshes have 12 to 36 points.", "The Curie–Weiss temperature is much rougher than an ordering temperature, and can have the wrong sign where couplings compete.", "A coupling's neighbours are the number of such pairs that an atom of its first site has, on average.", "With the same couplings, quantum spins S would have mean-field and Curie–Weiss temperatures (S + 1)/S times as large as these classical ones.", "The remaining notes are on the crystal's structure and ground state.", "Without a U, the gap in r²SCAN+rVV10 of a compound with moments on an open d shell can be several times too narrow.", "r²SCAN+rVV10 can choose the wrong magnetic order, or give one to a crystal that really has none."], "caution": "Some of these results are doubtful; see the notes after them.", "values": {"neel_temperature_K": null, "mean_field_temperature_K": 26, "curie_weiss_temperature_K": -78, "model_keeps_the_order": true, "magnon_bandwidth_meV": 9.0, "fastest_magnon_speed_km_per_s": 6.6, "mean_spins_with_what_they_induce_μB": {"Tc": 3.0}, "chief_couplings": [{"pair": "Tc–Tc", "distance_Å": 6.87, "neighbours": 12, "spins": "67% opposed", "J_meV": -1.69}]}, "measured": ["Measured: Curie-Weiss temperature -87 K (face-centred cubic, K2PtCl6 type)."], "structure": {"cell": {"a": 9.712}, "sites": [["K", "8c", 0.25, 0.25, 0.25], ["Tc", "4a", 0, 0, 0], ["Cl", "24e", 0.2426, 0, 0]], "relaxed_in": "r²SCAN+rVV10", "starting_structure": "a calculated one from the Materials Project"}, "ground_state": {"method": "r²SCAN+rVV10", "program": "dft", "energy_above_hull_meV_per_atom": 0, "magnetic_order": "antiferromagnetic"}, "notes_on_the_results": {"notes": ["They are fitted to E = −Σ J e·e over pairs of unit vectors, so a positive J favours parallel spins. There is 1 coupling, out to 6.9 Å, which takes in those of longer bonds. The fit misses the energies by 0.08 meV per spin, where those energies span 14 meV per spin.", "All of one atom's couplings add up to: Tc +6.76 meV. In such a sum each counts as positive where it favours this order. In the model, parallel spins lie 14 meV per spin above this order, with the structure held.", "In the model this order is stable against every small turn, so no spiral, canting or other order lies lower.", "In a classical Monte Carlo (UppASD) it orders at 8.6 K, against 26 K in mean field. In two directions or three the order has next to no stiffness against a slow twist, since its couplings are weak there, or cancel. The Monte Carlo's figure then rests on what little holds the order together, and on the shape of the sample that was simulated, so it isn't given as a value. Whether and where the real crystal orders would also depend on quantum fluctuations and on the anisotropy, which is left out.", "The magnons are from linear spin-wave theory without anisotropy. The long waves' speed in the slowest direction couldn't be settled."]}, "run_times": {"this_property": ["r²SCAN+rVV10 single point, 4 runs (18 atoms, spin-polarised): from 10 s (25 k-points) to 16 s (36 k-points) on 4 vCPUs (AMD EPYC), summing to 54 s.", "r²SCAN+rVV10 single point, 4 runs (36 atoms, spin-polarised): from 12 s (16 k-points) to 17 s (12 k-points) on 16 vCPUs (AMD EPYC), summing to 59 s.", "UppASD, classical Heisenberg Monte Carlo temperature scan with the model's ground state and spin waves (2 spins and 12 couplings per cell, supercells of some thousands of spins): 32 s on 16 vCPUs (AMD EPYC).", "Together these used 28 vCPU-minutes."]}}